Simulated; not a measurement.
{"formula": "GeV2O4F2", "space_group": "Pnma", "property": "relaxed structure and formation energy", "method": {"name": "r²SCAN+U (U = 1 eV on V)", "program": "dft", "known_error": "On oxides and halides with a U in our tests, it missed measured formation enthalpies by 0.03 eV per atom and volumes by 1% on average. Its competing phases and elements may have used any of our builds. Put on one zero, their energies agreed within 0.13 meV per atom in nine of ten, but about one magnetic run in fifty ended in another state."}, "notes": ["A learned potential took the relaxation's first steps, and DFT finished it. No distortion of lower symmetry was looked for, except any that an order of spins or orbitals brings, so the crystal may be unstable against one.", "The hull is built from a list of measured and predicted phases of these elements, in the same method. Most of those were relaxed by a learned potential and then loosely by DFT, which in a few left the potential's cell as it was.", "The energies of the metals with a U, and of O₂, F₂ and Cl₂, each have a shift that is fitted to measured formation enthalpies.", "In our tests on fluorides of Cr and Co, the method favoured the metal's higher valence by about 0.2 eV per metal atom, which bears on the energy above the hull.", "A label such as O1 counts that element's sites, in the structure's order.", "Our list of phases has no other structure of this formula, so none was compared.", "In our tests on oxides, the gap in r²SCAN with a U missed measured ones by 0.5 eV on average, and was about as often too wide as too narrow.", "r²SCAN+U can choose the wrong magnetic order, or give one to a crystal that really has none."], "caution": "Some of these results are doubtful; see the notes after them.", "values": {"formation_energy_eV_per_atom": -2.561, "energy_above_hull_meV_per_atom": 0, "band_gap_eV": 1.48, "gap_is_direct": true, "least_direct_gap_eV": 1.48, "density_g_per_cm3": 4.44, "volume_Å3_per_atom": 11.48, "magnetic_order": "antiferromagnetic", "kind_of_order_is_decided_in_this_method": true, "net_moment_μB_per_formula_unit": 0.0, "dimensions_of_bonding": 3, "is_polar": false, "nearest_neighbours_Å": {"Ge–O": 1.74, "V–F": 1.94}, "neighbours": {"Ge": "4 O (1 at 1.74, 2 at 1.76 and 1 at 1.77 Å) [GeO₄ tetrahedron]", "V": "2 F at 1.94 and 1.96 Å and 4 O at 1.95 to 2.06 Å [VF₂O₄ octahedron, angles 83 to 100°]", "O1": "1 Ge at 1.74 Å and 2 V at 2.03 Å", "O2": "1 Ge at 1.77 Å and 2 V at 1.99 Å", "O3": "1 Ge at 1.76 Å and 2 V at 1.95 and 2.06 Å", "F": "2 V at 1.94 and 1.96 Å (140° apart)"}, "shortest_distances_of_other_pairs_Å": {"V–V": 2.96, "Ge–V": 3.32}, "lowest_mixture_of_other_formulas": [{"formula": "VOF", "space_group": "Pmn2_1", "share_of_atoms": 0.667, "formation_energy_eV_per_atom": -2.847, "structure_is_from": "our own calculations"}, {"formula": "GeO2", "space_group": "P4_2/mnm", "share_of_atoms": 0.333, "formation_energy_eV_per_atom": -1.917, "structure_is_from": "the Materials Project"}], "energy_above_that_mixture_meV_per_atom": -24}, "measured": ["Measured at an unlisted temperature: a = 9.336 Å, b = 8.898 Å and c = 4.912 Å (Achary et al., Journal of Solid State Chemistry 165, 74, 2002; COD 1534448). The relaxed volume is 1.3% larger. In the measured cell, the relaxed fractional coordinates put every atom within 0.08 Å of its measured place.", "Measured: volume 11.33 Å³/atom (diffraction)."], "structure": {"cell": {"a": 9.4, "b": 8.972, "c": 4.9}, "sites": [["Ge", "4c", 0.058, 0.25, 0.102], ["V", "8d", 0.1302, 0.5849, 0.4106], ["O", "4c", 0.2418, 0.25, 0.0528], ["O", "4c", 0.4662, 0.25, 0.7136], ["O", "8d", 0.0048, 0.0909, 0.2871], ["F", "8d", 0.2523, 0.5633, 0.0891]], "relaxed_in": "r²SCAN+U (U = 1 eV on V)", "before_relaxation": {"source": "a measured one from the Crystallography Open Database", "space_group": "Pnma", "cell": {"a": 9.336, "b": 8.898, "c": 4.912}, "sites": [["Ge", "4c", 0.0585, 0.25, 0.102], ["V", "8d", 0.1334, 0.5829, 0.3989], ["O", "4c", 0.2493, 0.25, 0.0495], ["O", "4c", 0.4707, 0.25, 0.713], ["O", "8d", 0.004, 0.088, 0.2901], ["F", "8d", 0.2492, 0.5598, 0.0923]]}}, "notes_on_the_results": {"notes": ["Through its 4 O, Ge shares corners with 8 V. Through its 4 O and 2 F, V shares edges with 2 V, and corners with 4 Ge and 2 V (V–F–V 140°).", "The formation energy is relative to diamond Ge, V's fitted energy, O₂'s fitted energy and F₂'s fitted energy.", "The relaxed crystal is itself among the listed phases, one from the Materials Project, and the Materials Project or the COD lists a sample in its space group.", "Occupations of the d shells' natural orbitals, out of 1 for each spin, with U = 1 eV on V: V, majority 0.98 × 2, 0.24, 0.21, 0.14 and minority 0.20, 0.19, 0.10, 0.07 × 2.", "The electrons with a U may settle in several states, and this is the lowest that a search found in this cell.", "The band gap is direct, at Γ."]}, "run_times": {"relaxation_and_ground_state": ["The learned potential PET-OMat, first guess at the structure, which DFT may not use (36 atoms): 12 s on 4 vCPUs (AMD EPYC).", "r²SCAN+U single point, 10 runs (36 atoms): from 10 s (24 k-points, light settings) to 71 s (24 k-points, spin-polarised) on 4 vCPUs, summing to 7.6 min.", "r²SCAN+U single point, 34 runs (spin-polarised): from 9 s (36 atoms, 24 k-points, light settings) to 71 s (36 atoms, 96 k-points) on 16 vCPUs (AMD EPYC), summing to 15 min.", "r²SCAN+U search for the lowest filling of the orbitals, 2 runs (36 atoms, 12 k-points, spin-polarised, light settings): 74 s to 13 min each on 4 vCPUs (AMD EPYC).", "r²SCAN+U relaxation, 6 runs (spin-polarised): from 26 s (36 atoms, 24 k-points, 5 steps) to 67 s (72 atoms, 16 k-points, 6 steps) on 16 vCPUs (AMD EPYC), summing to 4.6 min.", "r²SCAN+U single point with band energies, 2 runs (36 atoms, 96 k-points, spin-polarised): 45 s (bands at 4 k-points) and 88 s (bands at 54 k-points) on 16 vCPUs (AMD EPYC).", "Together these used 7.2 vCPU-hours."]}}